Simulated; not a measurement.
{"formula": "Na2Sr3ThS6", "space_group": "C2/m", "property": "Bader charges", "method": {"name": "r²SCAN+rVV10, with Bader's analysis of the density", "program": "our DFT code", "known_error": "In our tests on over 100 crystals, our DFT code's and VASP's mean charges of an element differed by 0.01 e in the median, and by about 0.3 e at most, in perchlorates, where our DFT code's match a calculation with all the electrons."}, "notes": ["A Bader charge is not an oxidation state: in a salt it's usually smaller, and in an alloy it also counts how the atoms share the space.", "Our own script averages the atoms' charges, and gives any maximum of the density on a bond between two like atoms of a non-metal or metalloid to those atoms.", "The values leave out spin–orbit coupling.", "The remaining notes are on the crystal's structure and ground state.", "The gap in r²SCAN+rVV10 is typically 20 to 30% too narrow, by our tests."], "structure": {"cell": {"a": 7.225, "b": 12.5, "c": 7.179, "beta": 109.43}, "sites": [["Na", "4g", 0, 0.1652, 0], ["Sr", "2c", 0, 0, 0.5], ["Sr", "4h", 0, 0.3281, 0.5], ["Th", "2b", 0, 0.5, 0], ["S", "4i", 0.2642, 0, 0.241], ["S", "8j", 0.2392, 0.3409, 0.2399]], "relaxed_in": "r²SCAN+rVV10", "starting_structure": "a calculated one from the Alexandria database"}, "values": {"mean_charges_e": {"Na": 0.86, "Sr": 1.51, "Th": 2.38, "S": -1.44}, "mean_basin_volumes_Å3": {"Na": 9.5, "Sr": 18.6, "Th": 21.1, "S": 35.0}}, "ground_state": {"method": "r²SCAN+rVV10", "program": "our DFT code", "energy_above_hull_meV_per_atom": 14, "magnetic_order": "none"}, "run_times": {"this_property": ["Our DFT code, r²SCAN+rVV10 single point with Bader charges (12 atoms, 150 k-points): 14 s on 16 vCPUs (Intel Xeon)."]}}